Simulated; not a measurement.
{"property": "core-level binding energies and their shifts (XPS)", "surface": "bare monoclinic HfO₂(-111)", "species": "CF2 (difluorocarbene), after a reaction on the surface. It is split into CF (bonded to the surface's Hf and O) and F (bonded to the surface's Hf). Within the adsorbate 1 C–F bond opened. Within the slab 1 Hf–O bond opened.", "structure_from": "r²SCAN+rVV10 in our DFT code relaxed it, after a search with a learned potential. That search was for the whole adsorbate and met this product on the way, so other products may lie lower, and the barrier to it wasn't calculated. In that functional it lies at -3.41 eV from the clean slab and the free adsorbate.", "series": ["Core levels of the products of the adsorption of CFx on bare monoclinic HfO₂(-111), changing the number of F", "Core levels of the products of the adsorption of CF2 on bare oxides, changing the oxide", "Core levels of the products of the adsorption of CF2 on bare HfO₂, changing its form and face", "Core levels of the products of the adsorption of CF2 on monoclinic HfO₂(-111), changing how the surface is ended"], "slab": "The slab was cut from the bulk crystal, with 3 trilayers, of which the lowest is held. Its back is bare and relaxed. Here its cell has 72 O, 36 Hf, C and 2 F in all, on 1.31 nm², which makes 0.76 of the added species per nm².", "definition": "A binding energy is the energy that takes one electron out of that atom's core shell, with the other electrons relaxed and the nuclei held, as in the main line of an X-ray photoelectron spectrum (XPS). It counts from the clean face's vacuum level, with the substrate's own lines held where they are on the clean face, as spectra are aligned in practice. A measured spectrum counts from the sample's Fermi level, and so lies several eV lower, so it's the distances between the lines here, the substrate's included, that compare with one. A shift is this line less the other, so that a positive one is a higher binding energy. Its initial-state part is the change in the depth of the shell's Kohn–Sham level without a hole, and its final-state part is the rest, which is negative where the hole is better screened. Satellites, multiplets and vibrations are left out.", "method": "Plane-wave PAW DFT in VASP 6.6.1, in r²SCAN, HSE06 and PBEsol, all on that one structure, with a cutoff of 450 eV, real-space projectors, Gaussian smearing of 0.05 eV, the Γ point, and the Coulomb kernel cut off across the vacuum. The PAW files are O, Hf_sv_GW, C and F. Each energy is the difference of two self-consistent total energies, with and without the hole (ΔSCF). The hole is spherical and has no spin, and the rest of the core is frozen. The runs have no spin. The electron leaves the slab. Our own classical correction turns the thin slab, with a hole in every cell, into a thick solid with one hole. It treats the hole as a charge in a layered dielectric (after Komsa and Pasquarello, Phys. Rev. Lett. 110, 095505, 2013), whose permittivity is the slab's own answer to a field in r²SCAN. With a hole the bands' fillings are held, with few or no empty bands, so VASP's warnings of too few bands and of their order are expected. The energy is minimised until a step gains under 3 meV, or for at most 16 steps (twice, if those still gain over 30), in PBEsol from the ground state's orbitals, and then in each other functional from the last one's. That aims at the state which grows out of the ground state, though where the hole pulls an empty level down, electrons can drift into it. Charges are Bader's, from critic2, and count the hole's own. They're only a rough guide to a shift, since a hole makes its atom's basin swell, and the border between two atoms of one element moves easily. So a species' gain of Bader electrons overstates what the hole draws from the slab, most of all where its atom is bonded to the surface. A bond here is a distance within about 0.4 Å of the sum of two covalent radii.", "scale": "The calculation gives only differences, so each functional is made to match one measured line of each element, which no shift depends on: F 1s at 694.31 eV in HF gas (as given by Beach, 1985); C 1s at 290.84 eV in CH4 gas (as given by Wang and Chong, 2025); Hf 4f7/2 at 14.2 eV from the Fermi level in hafnium (as given by the X-Ray Data Booklet), with HSE06 made to match r²SCAN on HfCl4 gas instead; O 1s at 539.9 eV in H2O gas (as given by Ozaki et al., 2016). ", "known_errors": "Our lab check was on OH, water and small molecules on oxides, half of them on TiO₂. r²SCAN missed 14 measured shifts between two lines of one element in one sample by 0.30 eV on average, or 11% of their mean size (HSE06 by 0.31 eV and PBEsol by 0.29 eV), and by 1.1 at most, and had the right sign in 14 of the 14 of 0.2 eV or more. It missed 4 distances between lines of unlike elements by 0.34 eV on average, or 0.16% (HSE06 by 0.26 eV and PBEsol by 0.53 eV), and by 0.5 at most. That met our own marks. It had no case like this one, with such a species on this sort of substrate, so these values' errors may be larger. A transition metal's own line in a compound is less sure: r²SCAN missed 6 measured shifts of Ti, Cr, Fe and Co between gases by 0.45 eV on average, or 18% (HSE06 by 0.30 eV). The scale of Hf is set in a metallic crystal, and carries over to other materials less well. On such scales r²SCAN's binding energies of gases were off from measurements by -0.1 to +0.1 eV for Sn, -1.2 to -0.3 eV for Ti, -1.1 to -0.3 eV for Cr, +0.3 to +0.4 eV for Fe and +0.2 to +0.9 eV for Co (at most 0.3%), and no other element was tested. A distance between such a line and another element's has that error too, and shifts between like compounds should be surer. On the molecules by which we chose the PAW files, r²SCAN's shifts differed on average from those of all-electron PySCF, whose whole core relaxes, by 0.03 eV for F (3%; 8 molecules; 0.01 eV in the final-state part alone), 0.05 eV for C (1%; 10 molecules; 0.03 eV in the final-state part alone), 0.04 eV for Hf (2%; 3 molecules; 0.25 eV in the final-state part alone) and 0.03 eV for O (2%; 8 molecules; 0.05 eV in the final-state part alone). In tests on a few insulators and semiconductors, a line moved by 0.03 eV on average and 0.16 at most with the holes twice as far apart, at the same coverage (21 holes, in PBEsol); by 0.03 eV on average and 0.10 at most with a thicker slab (9 holes, in PBEsol); by 0.01 eV on average and 0.08 at most with a finer k-mesh (15 holes, in PBEsol); by 0.03 eV on average and 0.13 at most with a cutoff of 600 eV and exact projectors (9 holes, in r²SCAN). Between our thin slabs of one compound, the distance of the substrate's own lines from each other varies by up to about 0.4 eV (0.7 in SrTiO₃). No shift of a surface species from a free molecule was checked against measurements, and such a one also has the error of the face's vacuum level. The lines are for this coverage, and include the field of the species in the other cells. In three PBEsol tests outside metals, a quarter of the coverage moved a line by 0.14 to 0.37 eV, or 14 to 27% of the species' change to the vacuum level. A line also depends on its structure: bonds 0.02 Å shorter moved one molecule's Hf 4f by 0.22 eV.", "substrate": {"about": "Its own lines are of a hole on one atom near the clean slab's middle, which is only 4 Å under its outermost atoms, moved by their initial-state shifts to the mean of that element's atoms there.", "binding_energy_eV": {"Hf 4f7/2": {"r²SCAN": 21.57, "HSE06": 21.54, "PBEsol": 21.24}, "O 1s": {"r²SCAN": 535.48, "HSE06": 535.48, "PBEsol": 535.65}}, "standard_deviation_of_those_atoms'_levels_in_r²SCAN_eV": {"Hf": 0.1, "O": 0.33}, "electronic_permittivity_in_the_slab's_middle_in_r²SCAN": 4.5, "change_of_the_vacuum_level_from_the_clean_face's_in_r²SCAN_eV": 0.44}, "lines": [{"line": "F 1s", "atom": "F1", "which_is": "F, bonded to Hf of the surface", "atoms_like_it_with_itself": 1, "bond_lengths_ang": {"surface Hf": [1.94]}, "height_over_the_clean_face's_outermost_heavy_atom_ang": 0.6, "binding_energy_eV": {"r²SCAN": 688.94, "HSE06": 688.86, "PBEsol": 688.99}, "shifts": [{"from": "free CF2's F bonded to C", "eV": {"r²SCAN": -6.55, "HSE06": -6.6, "PBEsol": -6.54}, "initial-state_part_in_r²SCAN_eV": -4.07, "final-state_part_in_r²SCAN_eV": -2.48}], "in_r²SCAN": {"bader_charge_without_and_with_the_hole_e": [-0.73, 0.02], "species'_gain_of_bader_electrons_with_the_hole": 0.24, "correction_for_the_hole's_images_already_included_eV": 2.35}}, {"line": "C 1s", "atom": "C2", "which_is": "C in CF, bonded to F, and to O and Hf of the surface", "atoms_like_it_with_itself": 1, "bond_lengths_ang": {"F": [1.33], "surface O": [1.23], "surface Hf": [2.3]}, "height_over_the_clean_face's_outermost_heavy_atom_ang": 0.8, "doubt": "Its energy was slow to settle, probably as electrons drifted into a level that the hole pulls down. So every functional's value may include some or all of that transfer, and a measured line may be split, or lie higher. ", "binding_energy_eV": {"r²SCAN": 293.6, "HSE06": 294.05, "PBEsol": 293.54}, "shifts": [{"from": "free CF2's C bonded to 2 F", "eV": {"r²SCAN": -4.59, "HSE06": -4.51, "PBEsol": -4.58}, "initial-state_part_in_r²SCAN_eV": -1.41, "final-state_part_in_r²SCAN_eV": -3.18}], "in_r²SCAN": {"bader_charge_without_and_with_the_hole_e": [1.23, 0.62], "species'_gain_of_bader_electrons_with_the_hole": 1.18, "correction_for_the_hole's_images_already_included_eV": 2.37}}, {"line": "F 1s", "atom": "F3", "which_is": "F in CF, bonded to C", "atoms_like_it_with_itself": 1, "bond_lengths_ang": {"C": [1.33]}, "height_over_the_clean_face's_outermost_heavy_atom_ang": 2.2, "binding_energy_eV": {"r²SCAN": 692.2, "HSE06": 692.23, "PBEsol": 692.21}, "shifts": [{"from": "free CF2's F bonded to C", "eV": {"r²SCAN": -3.29, "HSE06": -3.23, "PBEsol": -3.32}, "initial-state_part_in_r²SCAN_eV": -1.28, "final-state_part_in_r²SCAN_eV": -2.01}], "in_r²SCAN": {"bader_charge_without_and_with_the_hole_e": [-0.66, 0.06], "species'_gain_of_bader_electrons_with_the_hole": 0.37, "correction_for_the_hole's_images_already_included_eV": 2.59}}, {"line": "Hf 4f7/2", "atom": "Hf4", "which_is": "surface Hf bonded to 6 O, and to F of the species", "atoms_like_it_with_itself": 1, "bond_lengths_ang": {"O": [2.09, 2.12, 2.16, 2.18, 2.19, 2.3], "species F": [1.94]}, "height_over_the_clean_face's_outermost_heavy_atom_ang": -1.3, "binding_energy_eV": {"r²SCAN": 21.45, "HSE06": 21.42, "PBEsol": 21.12}, "shifts": [{"from": "the substrate's own line", "eV": {"r²SCAN": -0.12, "HSE06": -0.12, "PBEsol": -0.12}, "initial-state_part_in_r²SCAN_eV": -0.36, "final-state_part_in_r²SCAN_eV": 0.24}], "in_r²SCAN": {"bader_charge_without_and_with_the_hole_e": [2.67, 2.83], "correction_for_the_hole's_images_already_included_eV": 2.17}}, {"line": "O 1s", "atom": "O5", "which_is": "surface O bonded to Hf, and to C of the species", "atoms_like_it_with_itself": 1, "bond_lengths_ang": {"Hf": [2.25], "species C": [1.23]}, "height_over_the_clean_face's_outermost_heavy_atom_ang": 0.5, "binding_energy_eV": {"r²SCAN": 537.97, "HSE06": 538.01, "PBEsol": 538.01}, "shifts": [{"from": "the substrate's own line", "eV": {"r²SCAN": 2.49, "HSE06": 2.53, "PBEsol": 2.35}, "initial-state_part_in_r²SCAN_eV": 1.41, "final-state_part_in_r²SCAN_eV": 1.08}], "in_r²SCAN": {"bader_charge_without_and_with_the_hole_e": [-1.25, -0.73], "correction_for_the_hole's_images_already_included_eV": 2.41}}, {"line": "Hf 4f7/2", "atom": "Hf6", "which_is": "surface Hf bonded to 5 O, and to C of the species", "atoms_like_it_with_itself": 1, "bond_lengths_ang": {"O": [2.01, 2.05, 2.07, 2.13, 2.27], "species C": [2.3]}, "height_over_the_clean_face's_outermost_heavy_atom_ang": -1.0, "binding_energy_eV": {"r²SCAN": 21.51, "HSE06": 21.51, "PBEsol": 21.17}, "shifts": [{"from": "the substrate's own line", "eV": {"r²SCAN": -0.06, "HSE06": -0.02, "PBEsol": -0.07}, "initial-state_part_in_r²SCAN_eV": -0.17, "final-state_part_in_r²SCAN_eV": 0.11}], "in_r²SCAN": {"bader_charge_without_and_with_the_hole_e": [2.57, 2.67], "correction_for_the_hole's_images_already_included_eV": 2.19}}], "agreement_of_the_functionals": {"shifts_whose_sign_they_agree_on": 5, "shifts_whose_sign_they_disagree_on": 0, "other_shifts_within_0.1_eV_of_zero_in_one_or_more": 1, "their_mean_span": "0.08 eV, or 3% of the shifts' mean size"}, "clean_face's_top_atoms'_binding_energies_in_r²SCAN_eV": ["O bonded to 2 Hf, 0.0 Å deep: 534.35", "Hf bonded to 6 O, 1.4 Å deep: 21.67", "O bonded to 3 Hf, 0.5 Å deep: 535.17", "Hf bonded to 7 O, 1.4 Å deep: 21.33", "O bonded to 4 Hf, 2.2 Å deep: 535.37", "O bonded to 3 Hf, 1.0 Å deep: 535.04", "O bonded to 3 Hf, 2.5 Å deep: 535.28"], "structure": {"about": "In Å, with z along the outward normal. The atoms with lines are numbered, and the rest of the species and the slab's nearest atoms follow.", "cell_ang": [[11.87, 0.0, 0.0], [-4.945, 11.033, 0.0], [0.0, 0.0, 21.0]], "atoms": ["F1 0.00 0.00 0.00", "C2 -2.23 -3.40 0.24", "F3 -2.40 -3.40 1.56", "Hf4 -0.04 -0.59 -1.85", "O5 -1.18 -3.90 -0.13", "Hf6 -3.42 -2.69 -1.61", "O -2.29 -3.67 -2.96", "O -2.03 -1.19 -1.62", "O -5.13 -2.71 -2.78", "O 1.16 0.94 -2.71", "O -4.44 -0.90 -1.09", "O 0.34 -2.63 -2.48", "O 2.02 -1.09 -1.31", "O -1.27 1.21 -2.04", "Hf -0.49 -4.61 -2.16", "O -4.45 -4.67 -1.18", "O -0.45 -0.71 -4.11", "O 1.26 -4.66 -1.09", "O -1.80 -6.13 -1.66", "Hf -3.21 0.64 -1.81", "Hf -6.33 -4.31 -2.05", "Hf 3.00 0.86 -1.49", "Hf 0.02 2.82 -2.05", "Hf 0.69 -2.50 -4.59", "Hf 0.84 0.89 -4.84", "Hf -6.30 -0.79 -2.04", "Hf 2.45 -3.07 -1.76", "O 1.89 2.76 -1.07", "O -3.45 -2.21 -5.11", "O 1.99 -0.95 -4.78"]}, "run_times": ["the ground state of a slab in VASP, in PBEsol and then r²SCAN and then HSE06, with its answer to a field (111 atoms): 4,278 s on 16 vCPUs (AMD EPYC).", "a core hole of a slab in VASP, in PBEsol and then r²SCAN and then HSE06, 6 runs (111 atoms): 1,545 to 2,329 s each on 16 vCPUs (AMD EPYC, Intel Xeon)."]}